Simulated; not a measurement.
{"formula": "BiB3O6", "space_group": "P2_1/c", "property": "point defect", "of": {"defect": "C on O's site", "site": ["O", "4e", 0.2288, 0.5795, 0.9389]}, "method": {"name": "HSE06 supercell at one k-point, with the atoms held where r²SCAN left them after a search in PBEsol, and corrected for its size", "program": "VASP 6.6.1, with our DFT code for the band gap and the permittivities, and pydefect 0.10.1 for the correction"}, "notes": ["In such a compound of Bi, HSE06's gap may be too wide as well as too narrow, and the levels' depths err with it.", "The remaining notes are on the crystal's structure and ground state.", "With spin–orbit coupling a gap in r²SCAN is usually too narrow, so it needn't be nearer the real one than the gap without."], "caution": "Some of these results are doubtful; see the notes after them.", "values": {"host_band_gap_eV": 4.93, "stable_charges": null, "transition_levels": [{"charges": "+4/+3", "above_valence_band_eV": 2.26, "below_conduction_band_eV": 2.67}, {"charges": "+3/-1", "above_valence_band_eV": null, "below_conduction_band_eV": null}, {"charges": "-1/-2", "above_valence_band_eV": 2.73, "below_conduction_band_eV": 2.2}]}, "structure": {"cell": {"a": 4.263, "b": 11.713, "c": 7.278, "beta": 91.02}, "sites": [["Bi", "4e", 0.1609, 0.1149, 0.3695], ["B", "4e", 0.2, 0.0926, 0.8687], ["B", "4e", 0.3105, 0.6253, 0.4348], ["B", "4e", 0.319, 0.6614, 0.7941], ["O", "4e", 0.1481, 0.6266, 0.6173], ["O", "4e", 0.1929, 0.5296, 0.3215], ["O", "4e", 0.2117, 0.7223, 0.3246], ["O", "4e", 0.2288, 0.5795, 0.9389], ["O", "4e", 0.3441, 0.1581, 0.7258], ["O", "4e", 0.3559, 0.1162, 0.0411]], "relaxed_in": "r²SCAN", "starting_structure": "a calculated one from the Materials Project"}, "ground_state": {"method": "r²SCAN", "program": "our DFT code", "energy_above_hull_meV_per_atom": 0, "magnetic_order": "none"}, "notes_on_the_results": {"notes": ["Charges from +4 to −2 were calculated, in a supercell of 120 atoms whose images lie 8.5 Å apart. There, at one mean-value k-point, away from Γ, VASP relaxed 25 defect structures with PBEsol, and then, with r²SCAN, the best at each charge that the defect held. A relaxation stops, often at its first step in the second functional, once it is predicted to gain under 4 meV more in the first or 8 meV in the second, and that gain is counted. One that runs out of steps may have up to 50 meV left. The size correction (after Kumagai and Oba) uses a static permittivity of 11 to 26 by axis. Of three sites it is on the one that is lowest at a charge of −2, by 0.46 and 0.53 eV in PBEsol. Its other charges were started only there, and on another site its levels may differ. Of the six sites that O has, only three were calculated.", "VASP then ran HSE06 on eight of the defect's structures and on the perfect cell, with the atoms held. Those are the states that were stable in r²SCAN or might become so, and the hybrid hasn't tested any other charge. The valence-band top is the perfect cell's highest level, moved by r²SCAN's step from its k-point to the true top, and the gap of 4.9 eV is HSE06's by our DFT code. These values leave out spin–orbit coupling, which narrows the ground state's gap by 0.54 eV.", "The study in r²SCAN has these doubts. The closed shell at a charge of +2 came out unstable beside a stable open one, from whose structure it wasn't started. So a lower form or spin of it may have been missed, and its energy and levels aren't settled. That charge may be the lowest in mid-gap, so the energy there isn't settled. The hybrid ran only on its structures, so a level beside a charge of +2 isn't settled here either.", "As the Fermi level rises through the gap, the defect's charge seems to go from +4 to +3, then −1, then −2. (+4/+3) lies 2.26 eV above the valence-band top and 2.67 eV below the conduction-band bottom. (+3/−1) isn't settled, and came out 2.40 eV above the valence-band top and 2.54 eV below the conduction-band bottom. It takes more than one electron at once (negative U), and there the charge +2 lies 0.24 eV higher, +1 lies 1.50 eV higher and 0 lies 0.28 eV higher. (−1/−2) lies 2.73 eV above the valence-band top and 2.20 eV below the conduction-band bottom.", "Counting from the valence-band top, the study from r²SCAN's energies, in the same gap, has (+4/+3) at 2.25 eV; (+3/−1) at 2.34 eV; (−1/−2) at 2.87 eV. Not all of that study's levels are settled.", "At a charge of −2, it has 1 B at 1.57 Å and 3 Bi at 2.19 to 2.35 Å, where O had 1 B at 1.48 Å and 2 Bi at 2.23 to 2.35 Å. At a charge of −1, with one unpaired electron and 62% of the atoms' spin on one C, it has 1 B at 1.57 Å and 2 Bi at 2.21 to 2.25 Å, where O had 1 B at 1.48 Å and 2 Bi at 2.23 to 2.35 Å. At a charge of +3, with one unpaired electron and 61% of the atoms' spin on one C and one Bi, it has 2 O at 1.37 to 1.42 Å and 1 Bi at 2.25 Å, where O had 1 B at 1.48 Å and 1 Bi at 2.23 Å (of which 1 B is now 3.63 Å away), and lies 1.8 Å off the site, and one Bi atom has moved 0.8 Å off its site. At a charge of +4, it has 2 O at 1.25 to 1.36 Å, where O had 1 B at 1.48 Å and 1 Bi at 2.23 Å (of which 1 Bi is now 3.77 Å away and 1 B is now 2.47 Å away), and lies 1.4 Å off the site, and one O atom has moved 1.7 Å towards the defect's site.", "At a charge of +4, HSE06 leaves a force of 0.8 eV/Å, net of any in the perfect cell, on an atom, so that state might gain up to some tenths of an eV by relaxing.", "No charge more positive than +4 was calculated, though it may reach one, so a level may be missing. Only the nearest neighbours are listed, so longer bonds may be left out.", "Another form of this crystal is 4 meV per atom lower, so this one may be unstable to a distortion that this supercell can't hold.", "The remaining notes are on the crystal's structure and ground state.", "Without spin–orbit coupling, a wide gap in r²SCAN of an oxide of Bi is typically within about 10% of the measured edge of absorption."], "on_the_method": {"known_error": "Only two deep acceptors' levels were checked, which were 0.06 and 0.13 eV deeper than measured."}}, "run_times": {"this_property": ["Our DFT code, r²SCAN single point (40 atoms, 24 k-points): 19 s on 4 vCPUs (AMD EPYC).", "Our DFT code, HSE06 single point with band energies (40 atoms, 20 k-points, bands at 4 k-points): 2.9 min on 16 vCPUs (AMD EPYC).", "Our DFT code, r²SCAN single point with band energies (40 atoms, 56 k-points, bands at 4 k-points): 15 s on 16 vCPUs (AMD EPYC).", "Our DFT code, r²SCAN DFPT Γ-point phonons, permittivity and Born charges with their ground state (40 atoms, 24 k-points, further k-points of its own for the field's response): 87 s on 16 vCPUs (AMD EPYC).", "pydefect, finite-size charge corrections, 42 runs: 2 to 14 s each on 4 vCPUs, summing to 2.5 min.", "Its runs, timed or not, include those on the perfect crystal, and the semilocal search for the defect's structures."]}}